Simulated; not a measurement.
{"formula": "ScN", "space_group": "Fm-3m", "property": "relaxed structure and ground state", "method": {"name": "r²SCAN0", "program": "dft", "in_general": "The crystal is relaxed with density functional theory in a plane-wave PAW code, using r²SCAN0, a hybrid of r²SCAN with a quarter of exact exchange, with spin. DFT starts from a learned potential's guess (PET-MAD or PET-OMat) where that lies near the starting structure, and from the starting structure too where the guess goes far. A few collinear magnetic orders are tried wherever a moment survives, and the relaxation keeps the starting symmetry unless such an order lowers it. All this is at 0 K, for perfectly ordered crystals, without zero-point energy, spin–orbit coupling, a Hubbard U or long-range dispersion forces. Here r²SCAN relaxes each crystal first and searches its magnetic orders. r²SCAN0 then relaxes it again on a coarser k-mesh, and its energy is corrected to the usual mesh by the change that r²SCAN shows between the two. In HSE06, where we tested it, that leaves an error of about 2 meV per atom in an insulator, and up to 20 in a metal. Where both functionals give a crystal no moments and a gap of over 0.15 eV, and r²SCAN shows that the coarser mesh displaces its structure, that is corrected in the same way."}, "structure": {"cell": {"a": 4.485}, "sites": [["Sc", "4a", 0, 0, 0], ["N", "4b", 0.5, 0.5, 0.5]], "relaxed_in": "r²SCAN0", "starting_structure": "a measured one from the Crystallography Open Database", "before_relaxation": {"space_group": "Fm-3m", "cell": {"a": 4.5}, "sites": [["Sc", "4a", 0, 0, 0], ["N", "4b", 0.5, 0.5, 0.5]]}}, "values": {"volume_Å3_per_atom": 11.28, "density_g_per_cm3": 4.34, "formation_energy_eV_per_atom": -2.252, "band_gap_eV": 1.84, "least_direct_gap_eV": 2.96, "magnetic_order": "none"}, "measured": ["Measured at an unlisted temperature: a = 4.500 Å (Schuster and Bauer, Journal of the Less-Common Metals 109, 345, 1985; COD 1539297). The relaxed volume is 1.0% smaller."], "notes_on_the_results": {"notes": ["Relaxed ScN: space group Fm-3m, 2 atoms in the primitive cell, 11.28 Å³ per atom, 4.34 g/cm³", "Neighbours: Sc has 6 N at 2.24 Å and 12 Sc at 3.17 Å [ScN₆ octahedron]. N has 6 Sc at 2.24 Å.", "Formation energy: −2.252 eV per atom, from hcp Sc (space group P6_3/mmc, ferromagnetic in the lowest state that our search found in r²SCAN0, unlike the real metal) and N₂ molecules.", "Magnetism: no moments.", "r²SCAN had relaxed the crystal to 11.38 Å³ per atom.", "Band gap (r²SCAN0): 1.84 eV, indirect, from Γ to X. The least direct gap is 2.96 eV, at X. On this structure r²SCAN's gap is 0.31 eV, and its least direct gap is 1.28 eV."]}, "run_times": {"this_calculation": ["r²SCAN single point, 7 runs (2 atoms): from 2 s (7×7×7 k-mesh, spin-polarised) to 2 s (7×7×7 k-mesh) on 4 vCPUs (AMD EPYC), summing to 14 s.", "r²SCAN relaxation (2 atoms, 9×9×9 k-mesh, 4 steps): 2 s on 4 vCPUs (AMD EPYC).", "r²SCAN0 relaxation (2 atoms, 7×7×7 k-mesh, 5 steps): 7 s on 16 vCPUs (AMD EPYC).", "r²SCAN single point with band energies, 2 runs (2 atoms, 10×10×10 k-mesh): 2 s (bands at 12 k-points) and 3 s (bands at 177 k-points) on 4 vCPUs (AMD EPYC).", "r²SCAN0 single point (2 atoms, 9×9×9 k-mesh): 5 s on 16 vCPUs (Intel Xeon).", "r²SCAN0 single point with band energies (2 atoms, 9×9×9 k-mesh, bands at 1 k-point): 17 s on 16 vCPUs (AMD EPYC).", "Together these used 9.1 vCPU-minutes."]}}